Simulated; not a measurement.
{"formula": "NiGe2", "space_group": "Cmce", "property": "core-level shift in X-ray photoemission", "of": {"line": "Ni 2p", "reference": "NiAl, in space group 221"}, "method": {"name": "r²SCAN without spin–orbit coupling, with a core electron lifted to the Fermi level on one atom in a supercell of 48 atoms, and the valence electrons relaxed (ΔSCF). Our own script subtracts the reference crystal's result", "program": "VASP 6.6.1", "known_error": "In our tests on 43 lines of metals it missed the measured shifts by 0.3 eV on average, and Pd's and Pt's in intermetallics were about 0.6 too high."}, "notes": ["A positive shift is a higher binding energy than the reference's. The initial-state part is from the level's depth in the ground state, and the screening part is positive where the hole is screened less well than in the reference. Satellites, vibrations and surfaces are left out.", "The level's depth is from the crystal's own cell, and the screening part from two runs of the supercell with the same settings, with the hole and without. There the hole's atom is a species of its own, and the others may have softer PAW files.", "The reference was calculated at its measured structure.", "The remaining notes are on the crystal's structure and ground state.", "A real form can lie above another if it is made at high pressure or temperature. DFT can also misrank two forms, as r²SCAN puts rutile above anatase, and hcp Co above bcc."], "values": {"binding_energy_from_the_fermi_level_eV": 853.12, "binding_energy_shift_eV": 0.32, "initial_state_part_eV": 0.39, "screening_part_eV": -0.07, "counted_from": "the Fermi level", "reference_counted_from": "the Fermi level"}, "structure": {"cell": {"a": 10.806, "b": 5.74, "c": 5.731}, "sites": [["Ni", "8d", 0.1156, 0, 0], ["Ge", "8e", 0.25, 0.2445, 0.25], ["Ge", "8f", 0, 0.1546, 0.3434]], "relaxed_in": "r²SCAN", "starting_structure": "a calculated one from the Materials Project"}, "ground_state": {"method": "r²SCAN", "program": "our DFT code", "energy_above_hull_meV_per_atom": 89, "magnetic_order": "none"}, "notes_on_the_results": {"notes": ["The remaining notes are on the crystal's structure and ground state.", "Another structure of this formula, one built by analogy with a form of NiSi₂, in space group Fm-3m, lies 26 meV per atom below the crystal."]}, "run_times": {"this_property": ["VASP, r²SCAN ground state with its core levels, 2 runs: 33 s (2 atoms, 8,788 k-points) and 7.1 min (12 atoms, 560 k-points) on 16 vCPUs.", "VASP, r²SCAN ΔSCF core-level binding energy from a ground state and a core-hole run, 2 runs: 3.7 min (32 atoms, 4×4×4 k-mesh) and 19 min (48 atoms, 32 k-points) on 16 vCPUs (AMD EPYC).", "Together these used 8.2 vCPU-hours.", "Its runs, timed or not, include those on its reference."]}}